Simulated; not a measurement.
{"formula": "VMnFe", "space_group": "P3m1", "property": "magnetic moments under pressure", "method": {"name": "r²SCAN, from cells of slightly less and more volume with the shape and atoms relaxed, at 0 K", "program": "dft", "known_error": "In our tests of r²SCAN on three strongly magnetic metals, the net moment's fall with pressure was within 12% of the measured one in two of them, but three times too small in YFe₂, and in 29 crystals whose d ln m/d ln V was 1 or more, another meta-GGA found no magnetic order in half, and typically differed by a factor of two in the rest."}, "notes": ["r²SCAN can give V, Cr or Mn moments that are too large, or that the real metal lacks, and may then make it far too soft. In one test, on ten metals in which a third or more of the atoms were of those elements and had at least 1 μB, three bulk moduli were 24 to 43% below the measured ones, and the rest within 18%.", "The remaining notes are on the crystal's structure and ground state.", "r²SCAN puts the magnetic metals Cr, Fe and Co too low in energy beside many of their compounds, so one that has been made can seem unstable, most of all where that element is among its competing phases.", "r²SCAN can give a metal moments that are too large, or that the real one lacks, and can choose the wrong order.", "r²SCAN's large moments on V made several metals' volumes over 5% too large in our tests."], "structure": {"cell": {"a": 4.131, "c": 5.072}, "sites": [["V", "1a", 0, 0, 0], ["V", "1b", "1/3", "2/3", 0.3561], ["Mn", "1a", 0, 0, 0.507], ["Mn", "1c", "2/3", "1/3", 0.1838], ["Fe", "1b", "1/3", "2/3", 0.8441], ["Fe", "1c", "2/3", "1/3", 0.6854]], "relaxed_in": "r²SCAN", "starting_structure": "a calculated one from the Alexandria database"}, "values": {"log_moment_slope_with_log_volume": 1.58, "hydrostatic_bulk_modulus_GPa": 118}, "ground_state": {"method": "r²SCAN", "program": "dft", "energy_above_hull_meV_per_atom": 42, "magnetic_order": "ferrimagnetic"}, "notes_on_the_results": {"notes": ["With 2% less and more volume (steps of 0.02 in ln V), and the shape and atoms relaxed, in the same magnetic order, the pressure changes by +2.50 and −2.20 GPa, which is a bulk modulus of 118 GPa. Each 1% of volume changes a by 0.33% and c by 0.33%.", "The integral of the spin density's size, which is 2.54 μB per atom, changes by −3.19% when squeezed and by +3.12% when stretched, so d ln m/d ln V is 1.58. The net moment changes by −0.023 and +0.034 μB per formula unit."]}, "run_times": {"this_property": ["r²SCAN relaxation in a fixed cell, 7 runs (6 atoms, 1,152 k-points, spin-polarised): from 13 s (1 step) to 59 s (4 steps) on 16 vCPUs (Intel Xeon), summing to 3.3 min."]}}